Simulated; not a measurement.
{"formula": "C10H9Cl2HgN3", "space_group": "P-1", "property": "effective masses", "method": {"name": "r²SCAN+rVV10 without spin–orbit coupling or phonons, as the bare bands' conductivity masses, averaged over each edge's carriers at 300 K", "program": "The DFT code and BoltzTraP2 26.3.1"}, "notes": ["A carrier's mass is the harmonic mean over directions.", "The distance to the next band is the least at one k-point, among the states within 0.1 eV of the edge.", "Coordinates of k are in the reciprocal axes of the conventional cell.", "The remaining notes are on the crystal's structure and ground state.", "In a crystal of molecules, the gap in r²SCAN+rVV10 was typically 35 to 45% narrower than by G₀W₀ in our tests."], "caution": "Some of these results are doubtful; see the notes after them.", "structure": {"cell": {"a": 8.195, "b": 8.3, "c": 9.362, "alpha": 110.51, "beta": 106.98, "gamma": 94.04}, "sites": [["Hg", "2i", 0.2192, 0.1972, 0.0798], ["C", "2i", 0.1256, 0.8106, 0.3761], ["C", "2i", 0.1228, 0.6767, 0.4334], ["C", "2i", 0.1588, 0.7806, 0.2341], ["C", "2i", 0.1522, 0.5179, 0.3427], ["C", "2i", 0.1887, 0.6151, 0.1489], ["C", "2i", 0.2788, 0.4695, 0.9016], ["C", "2i", 0.3288, 0.5191, 0.789], ["C", "2i", 0.3378, 0.1933, 0.7908], ["C", "2i", 0.3828, 0.3996, 0.6764], ["C", "2i", 0.3866, 0.2316, 0.6758], ["N", "2i", 0.1829, 0.4857, 0.2025], ["N", "2i", 0.2242, 0.5954, 0.0094], ["N", "2i", 0.2842, 0.3086, 0.9018], ["H", "2i", 0.1044, 0.9388, 0.4427], ["H", "2i", 0.1013, 0.6966, 0.5466], ["H", "2i", 0.1668, 0.8839, 0.1896], ["H", "2i", 0.1515, 0.4087, 0.3806], ["H", "2i", 0.2134, 0.7034, 0.982], ["H", "2i", 0.3267, 0.6512, 0.7935], ["H", "2i", 0.341, 0.0654, 0.7967], ["H", "2i", 0.4241, 0.437, 0.5906], ["H", "2i", 0.4294, 0.1342, 0.5901], ["Cl", "2i", 0.091, 0.8869, 0.8542], ["Cl", "2i", 0.4458, 0.1653, 0.3008]], "relaxed_in": "r²SCAN+rVV10", "starting_structure": "a measured one from the Crystallography Open Database"}, "values": {"electron_mass_mₑ": 1.5, "electron_masses_by_direction_mₑ": {"at 14° from [011]": 1.3, "at 7° from [01−1]": 1.5, "at 10° from the normal to the bc plane": 1.9}, "electron_density_of_states_mass_mₑ": 1.4, "effective_density_of_conduction_states_at_300_K_per_cm3": 4.1e+19, "conduction_bottom_at": "Γ", "distance_to_the_next_conduction_band_eV": 0.1, "hole_mass_mₑ": 4.4, "hole_masses_by_direction_mₑ": {"at 4° from a": 2.2, "at 21° from c": 5.2, "normal to the ac plane": 24}, "hole_density_of_states_mass_mₑ": 4.4, "effective_density_of_valence_states_at_300_K_per_cm3": 2.3e+20, "valence_top_at": "zone-boundary point k = (0.5, 0, −0.5)", "distance_to_the_next_valence_band_eV": 0.24}, "ground_state": {"method": "r²SCAN+rVV10", "program": "dft", "energy_above_hull_meV_per_atom": 244, "magnetic_order": "none"}, "notes_on_the_results": {"notes": ["The remaining notes are on the crystal's structure and ground state.", "The crystal's relaxation moved far from the starting structure.", "Its volume ends 7% smaller than in the measured structure from which it began. The calculation leaves out thermal and zero-point expansion."], "on_the_method": {"known_error": "We have no test on crystals of molecules or on bands as narrow as its holes', whose masses depend strongly on the functional, and whose real carriers often hop as small polarons."}}, "run_times": {"this_property": ["r²SCAN+rVV10 single point with band energies, 5 runs (50 atoms, 3×3×3 k-mesh): from 12 s (bands at 51 k-points) to 60 s (bands at 320 k-points) on 16 vCPUs, summing to 2.7 min.", "BoltzTraP2, band interpolation and Boltzmann transport (50 atoms, 5 bands, 501 irreducible k-points): 4 s on 4 vCPUs (Intel Xeon).", "Together these used 44 vCPU-minutes."]}}